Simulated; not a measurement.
{"formula": "K8ThMo6O24", "space_group": "P-1", "property": "band gap", "method": {"name": "HSE06, without phonons or spin–orbit coupling, but for the values that name the coupling", "program": "dft"}, "notes": ["The change that spin–orbit coupling makes to the gap is from HSE06 made self-consistent with it.", "Coordinates of k are in the reciprocal axes of the conventional cell."], "structure": {"cell": {"a": 10.254, "b": 10.264, "c": 14.49, "alpha": 75.76, "beta": 83.06, "gamma": 61.76}, "sites": [["K", "2i", 0.0053, 0.1436, 0.0447], ["K", "2i", 0.0099, 0.3458, 0.4591], ["K", "2i", 0.0202, 0.7476, 0.2471], ["K", "2i", 0.3105, 0.7046, 0.4521], ["K", "2i", 0.3241, 0.4867, 0.0496], ["K", "2i", 0.3274, 0.1804, 0.9582], ["K", "2i", 0.3319, 0.0764, 0.252], ["K", "2i", 0.3352, 0.9917, 0.5517], ["Th", "2i", 0.3057, 0.5687, 0.7495], ["Mo", "2i", -0.0014, 0.9482, 0.6483], ["Mo", "2i", 0.0015, 0.5516, 0.8543], ["Mo", "2i", 0.3258, 0.3872, 0.3436], ["Mo", "2i", 0.331, 0.8937, 0.8448], ["Mo", "2i", 0.3354, 0.2988, 0.6437], ["Mo", "2i", 0.3496, 0.7714, 0.1445], ["O", "2i", 0.003, 0.1213, 0.6045], ["O", "2i", 0.0041, 0.3757, 0.8956], ["O", "2i", 0.0386, 0.073, 0.2298], ["O", "2i", 0.0489, 0.5944, 0.7304], ["O", "2i", 0.1445, 0.0486, 0.4092], ["O", "2i", 0.1538, 0.3051, 0.1039], ["O", "2i", 0.1648, 0.5381, 0.8985], ["O", "2i", 0.1758, 0.3014, 0.611], ["O", "2i", 0.1764, 0.0252, 0.8962], ["O", "2i", 0.179, 0.793, 0.6294], ["O", "2i", 0.1942, 0.5168, 0.408], ["O", "2i", 0.2017, 0.787, 0.0851], ["O", "2i", 0.2499, 0.4279, 0.2315], ["O", "2i", 0.2969, 0.7404, 0.832], ["O", "2i", 0.3077, 0.7525, 0.266], ["O", "2i", 0.3262, 0.4826, 0.5995], ["O", "2i", 0.3421, 0.3002, 0.7672], ["O", "2i", 0.3648, 0.9895, 0.7341], ["O", "2i", 0.3538, 0.2052, 0.4019], ["O", "2i", 0.3741, 0.934, 0.1029], ["O", "2i", 0.4875, 0.8194, 0.9157], ["O", "2i", 0.4869, 0.4038, 0.8708], ["O", "2i", 0.4968, 0.1661, 0.5985], ["O", "2i", 0.5003, 0.3959, 0.3336]], "relaxed_in": "r²SCAN", "starting_structure": "a measured one from the Crystallography Open Database"}, "values": {"band_gap_eV": 5.54, "gap_type": "direct", "valence_top_at": "zone-boundary point k = (0.5, 0.5, 0)", "conduction_bottom_at": "zone-boundary point k = (0.5, 0.5, 0)", "least_direct_gap_eV": 5.54, "band_gap_with_spin_orbit_eV": 5.54, "least_direct_gap_with_spin_orbit_eV": 5.54}, "ground_state": {"method": "r²SCAN", "program": "dft", "energy_above_hull_meV_per_atom": 2, "band_gap_eV": 4.42, "band_gap_with_spin_orbit_eV": 4.42, "magnetic_order": "none"}, "notes_on_the_results": {"notes": ["The valence bands are as high at the zone-boundary point k = (0.5, 0, 0), to within 0.01 eV.", "The conduction bands are as low at the zone-boundary point k = (0.5, 0, 0.5), to within 0.01 eV."], "on_the_method": {"known_error": "In our tests on 35 oxides of early transition metals to which it gave over 4 eV, HSE06's gap was always wider than the measured one, mostly an edge of absorption, by 1.0 eV on average."}}, "run_times": {"this_property": ["HSE06 single point with band energies, 2 runs (78 atoms, 4 k-points): 2.1 min (bands at 4 k-points) and 2.6 min (bands at 7 k-points) on 32 vCPUs (Intel Xeon).", "HSE06+SOC single point with band energies (78 atoms, 4 k-points, bands at 4 k-points): 11 min on 32 vCPUs (AMD EPYC).", "Together these used 8.6 vCPU-hours."]}}